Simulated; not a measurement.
{"formula": "Y2TeSe2", "space_group": "Immm", "property": "infrared spectrum", "method": {"name": "r²SCAN+rVV10, from the harmonic vibrations at Γ and the Born charges, with the response to a field in r²SCAN", "program": "dft", "known_error": "In our tests of r²SCAN on 200 measured infrared and Raman lines of 41 crystals, half of the frequencies were within 1.6% and nine in ten within 7%, soft ones worst, but no intensity was compared with a measurement."}, "notes": ["By symmetry, the optical modes are 2Ag + 2B2g + 2B3g, seen in Raman spectra alone; and 2B1u + 2B2u + 2B3u, seen in infrared spectra alone.", "Only a few kinds of bond are examined in naming a mode's motion, so it may also stretch others.", "The lines are at their harmonic, transverse frequencies. Stability away from Γ wasn't calculated. Intensities are areas, averaged over directions and for a mole of the formula as it's written. A relative one has the largest as 100, and is null where symmetry forbids the line. Brackets give the direction of the field that is absorbed. Only the main shares of the kinetic energy are given.", "The values leave out spin–orbit coupling.", "The remaining notes are on the crystal's structure and ground state.", "The gap in r²SCAN+rVV10 is typically 20 to 30% too narrow, by our tests.", "With spin–orbit coupling a gap in r²SCAN+rVV10 is usually too narrow, so it needn't be nearer the real one than the gap without."], "caution": "Some of these results are doubtful; see the notes after them.", "structure": {"cell": {"a": 4.225, "b": 5.631, "c": 13.301}, "sites": [["Y", "4i", 0, 0, 0.1658], ["Te", "2b", 0, 0.5, 0.5], ["Se", "4j", 0.5, 0, 0.3096]], "relaxed_in": "r²SCAN+rVV10", "starting_structure": "a calculated one, made by putting other elements into a structure from the Materials Project or the Crystallography Open Database and relaxing it with the learned potential PET-OMat"}, "values": {"infrared_active_lines": 6, "strongest_line_cm-1": 185, "its_intensity_km_per_mol": 670, "total_intensity_km_per_mol": 1788, "highest_polar_longitudinal_frequency_cm-1": 261, "lines": [{"frequency_cm-1": 40, "symmetry": "B2u (∥ b)", "relative_intensity": 2, "raman_active": false, "kinetic_energy": "Te 72%, Y 17%"}, {"frequency_cm-1": 95, "symmetry": "B2g", "relative_intensity": null, "raman_active": true, "kinetic_energy": "Y 57%, Se 43%"}, {"frequency_cm-1": 97, "symmetry": "B3g", "relative_intensity": null, "raman_active": true, "kinetic_energy": "Y 77%, Se 23%"}, {"frequency_cm-1": 111, "symmetry": "Ag", "relative_intensity": null, "raman_active": true, "kinetic_energy": "Se 82%, Y 18%"}, {"frequency_cm-1": 120, "symmetry": "B3u (∥ a)", "relative_intensity": 2, "raman_active": false, "kinetic_energy": "Te 64%, Se 35%"}, {"frequency_cm-1": 150, "symmetry": "B1u (∥ c)", "relative_intensity": 2, "raman_active": false, "kinetic_energy": "Te 62%, Se 37%"}, {"frequency_cm-1": 154, "symmetry": "B3u (∥ a)", "relative_intensity": 95, "raman_active": false, "kinetic_energy": "Y 60%, Se 31%", "motion": "stretches Y–Se"}, {"frequency_cm-1": 155, "symmetry": "B2g", "relative_intensity": null, "raman_active": true, "kinetic_energy": "Se 57%, Y 43%", "motion": "stretches Y–Se"}, {"frequency_cm-1": 168, "symmetry": "B1u (∥ c)", "relative_intensity": 66, "raman_active": false, "kinetic_energy": "Y 61%, Se 29%"}, {"frequency_cm-1": 185, "symmetry": "B2u (∥ b)", "relative_intensity": 100, "raman_active": false, "kinetic_energy": "Se 55%, Y 45%", "motion": "stretches Y–Se"}, {"frequency_cm-1": 192, "symmetry": "Ag", "relative_intensity": null, "raman_active": true, "kinetic_energy": "Y 82%, Se 18%"}, {"frequency_cm-1": 203, "symmetry": "B3g", "relative_intensity": null, "raman_active": true, "kinetic_energy": "Se 77%, Y 23%", "motion": "stretches Y–Se"}]}, "ground_state": {"method": "r²SCAN+rVV10", "program": "dft", "energy_above_hull_meV_per_atom": 14, "magnetic_order": "none"}, "notes_on_the_results": {"notes": ["The second strongest line, at 154 cm⁻¹, is 95% as strong as the strongest, so a small error could make them change places.", "The Born charges, as means over directions and each element's atoms, are 3.95 for Y, −2.63 for Te and −2.64 for Se. A line's dipole needn't follow from the mean Born charges, since their principal values run from −3.74 to −0.71 for Te and from −3.64 to −1.87 for Se."]}, "run_times": {"this_property": ["r²SCAN+rVV10 finite-difference Γ-point phonons with their ground state (5 atoms, 96 k-points): 45 s on 4 vCPUs (AMD EPYC 9R45).", "r²SCAN DFPT permittivity and Born charges with their ground state (5 atoms, 96 k-points, further k-points of its own for the field's response): 31 s on 4 vCPUs (Intel Xeon 6975P-C).", "Together these used 5.1 vCPU-minutes."]}}